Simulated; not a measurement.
{"formula": "Rb2CuBr3", "space_group": "Pnma", "property": "orbital make-up of the electronic states", "method": {"name": "r²SCAN+rVV10, with Löwdin's projections of the states", "program": "our DFT code", "known_error": "In our tests on 61 crystals, our DFT code and VASP agreed within 0.05 eV on a centre and 1 point on a share nine times in ten, but another choice of orbitals often changes a share by 10 to 60% of itself, and typically moves a centre by 0.1 eV, or by 0.3 for an early metal's d and 0.7 for a metal's p."}, "notes": ["Our DFT code projects the states on free atoms' orbitals, made orthogonal by Löwdin's method, and our own script averages over energy, so counts and shares are approximate.", "A shell's centre is the mean energy of the middle 80% of its filled states, over all its element's atoms, and its marks are the means around their 10% and 90% points. Its count includes its share of the bonds, so a formally empty shell has one too.", "Energies are from the valence-band top, and states are counted down to −12 eV, or −17 for Rb 4p and Br 4p. A shell may have gaps between its marks, so its centre is a mean and needn't be a level. Weight in a distant band can pull a mark far out, and the centre too.", "The shares of the highest filled and the lowest empty state are means over any states that are degenerate with them. Those within 0.3 eV can differ, since a flatter band nearby can outweigh that state.", "These states are calculated without spin–orbit coupling, which would split Br 4p and Rb 4p.", "The remaining notes are on the crystal's structure and ground state.", "r²SCAN+rVV10 puts Cu's and Ag's filled d levels too high, so such a compound's gap is typically 1 to 2 eV too narrow, and can close."], "caution": "Some of these results are doubtful; see the notes after them.", "structure": {"cell": {"a": 12.979, "b": 4.334, "c": 13.535}, "sites": [["Rb", "4c", 0.0147, 0.25, 0.1749], ["Rb", "4c", 0.1745, 0.25, 0.5249], ["Cu", "4c", 0.2563, 0.25, 0.8103], ["Br", "4c", 0.1368, 0.25, 0.9502], ["Br", "4c", 0.2748, 0.25, 0.2203], ["Br", "4c", 0.4373, 0.25, 0.8625]], "relaxed_in": "r²SCAN+rVV10", "starting_structure": "a calculated one from the Materials Project"}, "values": {"filled_shells": {"Rb 4p": {"electrons_per_atom": 6.0, "centre_eV": -10.83, "lower_mark_eV": -10.9, "upper_mark_eV": -10.7}, "Cu 3d": {"electrons_per_atom": 9.9, "centre_eV": -0.62, "lower_mark_eV": -2.6, "upper_mark_eV": -0.1}, "Br 4p": {"electrons_per_atom": 5.7, "centre_eV": -3.07, "lower_mark_eV": -4.2, "upper_mark_eV": -1.7}}, "shares_within_0.3_eV_of_the_valence_band_top_percent": {"Cu 3d": 78, "Br 4p": 20, "the rest": 2}, "shares_within_0.3_eV_of_the_conduction_band_bottom_percent": {"Br 4p": 6, "Cu 3d": 1, "the rest": 93}, "shares_of_the_highest_filled_state_percent": {"Cu 3d": 73, "Br 4p": 25, "the rest": 2}, "shares_of_the_lowest_empty_state_percent": {"Br 4p": 4, "Cu 3d": 1, "the rest": 96}}, "ground_state": {"method": "r²SCAN+rVV10", "program": "our DFT code", "energy_above_hull_meV_per_atom": 0, "magnetic_order": "none"}, "notes_on_the_results": {"notes": ["The highest energy at which Rb 4p holds most of the states is −10.67 eV, and the next band begins 5.65 eV above that.", "The rest of the states lies in shells that aren't named, such as most elements' outer s, or in no orbital, as between the atoms. At the conduction-band bottom it is so large that the named shells are a poor description. Most metals' empty p shells aren't projected on, so their neighbours' counts and shares take in part of that weight."]}, "run_times": {"this_property": ["Our DFT code, r²SCAN+rVV10 single point with density of states (24 atoms, 54 k-points, 260-point k-mesh for the density of states): 63 s on 16 vCPUs (AMD EPYC)."]}}